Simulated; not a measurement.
{"formula": "C14H18N2S6", "space_group": "P-1", "property": "effective masses", "method": {"name": "r²SCAN+rVV10 without spin–orbit coupling or phonons, as the bare bands' conductivity masses, averaged over each edge's carriers at 300 K", "program": "The DFT code and BoltzTraP2 26.3.1"}, "notes": ["A carrier's mass is the harmonic mean over directions.", "The distance to the next band is the least at one k-point, among the states within 0.1 eV of the edge.", "Values are capped at 50 mₑ. A heavier mass is only rough, and the interpolation's noise can make it far too light.", "Coordinates of k are in the reciprocal axes of the conventional cell."], "caution": "Some of these results are doubtful; see the notes after them.", "structure": {"cell": {"a": 4.355, "b": 7.037, "c": 13.911, "alpha": 91.22, "beta": 94.84, "gamma": 96.58}, "sites": [["C", "2i", -0.0089, 0.46, 0.2546], ["C", "2i", 0.001, 0.2881, 0.4125], ["C", "2i", 0.1906, 0.3768, 0.3344], ["C", "2i", 0.2071, 0.2189, 0.4952], ["C", "2i", 0.2461, 0.4265, 0.1026], ["C", "2i", 0.3308, 0.7204, 0.1867], ["C", "2i", 0.4511, 0.5356, 0.0419], ["H", "2i", 0.0742, 0.169, 0.5548], ["H", "2i", 0.1216, 0.422, 0.7176], ["H", "2i", 0.1385, 0.6062, 0.5601], ["H", "2i", 0.1633, 0.8311, 0.619], ["H", "2i", 0.182, 0.6501, 0.7804], ["H", "2i", 0.3178, 0.2693, 0.3026], ["H", "2i", 0.3295, 0.1018, 0.4712], ["H", "2i", 0.3622, 0.4918, 0.366], ["H", "2i", 0.3837, 0.3338, 0.5237], ["N", "2i", 0.1823, 0.5378, 0.1798], ["S", "2i", 0.1089, 0.199, 0.0843], ["S", "2i", 0.3147, 0.8811, 0.2726], ["S", "2i", 0.4467, 0.232, 0.9116]], "relaxed_in": "r²SCAN+rVV10", "starting_structure": "a measured one from the Crystallography Open Database"}, "values": {"electron_mass_mₑ": 5.1, "electron_masses_by_direction_mₑ": {"at 3° from b": 1.9, "at 4° from a": 21, "normal to the ab plane": "over 50"}, "electron_density_of_states_mass_mₑ": 6.3, "effective_density_of_conduction_states_at_300_K_per_cm3": 4e+20, "conduction_bottom_at": "zone-boundary point k = (0.5, 0, 0)", "distance_to_the_next_conduction_band_eV": 1.59, "hole_mass_mₑ": 4.0, "hole_masses_by_direction_mₑ": {"at 13° from [110]": 1.6, "at 14° from [1−10]": 6.8, "normal to the ab plane": "over 50"}, "hole_density_of_states_mass_mₑ": 5.2, "effective_density_of_valence_states_at_300_K_per_cm3": 3e+20, "valence_top_at": "zone-boundary point k = (0, 0.5, −0.5)", "distance_to_the_next_valence_band_eV": 0.17}, "ground_state": {"method": "r²SCAN+rVV10", "program": "dft", "energy_above_hull_meV_per_atom": 147, "magnetic_order": "none"}, "notes_on_the_results": {"notes": ["Electrons, whose edge lies at the zone-boundary point k = (0.5, 0, 0): 1.88 mₑ at 3° from b, 20.9 at 4° from a and 190 normal to the ab plane, with a harmonic mean of 5.13. Their density-of-states mass, with all bands and valleys, is 6.34 mₑ. At the edge's own wavevector, the next band lies 1.99 eV higher. Among the states within 0.1 eV of the edge, that vertical distance falls to about 1.59 eV.", "Holes, whose edge lies at the zone-boundary point k = (0, 0.5, −0.5): 1.65 mₑ at 13° from [110], 6.79 at 14° from [1−10] and 190 normal to the ab plane, with a harmonic mean of 3.95. Their density-of-states mass, with all bands and valleys, is 5.24 mₑ. At the edge's own wavevector, the next band lies 0.24 eV lower. Among the states within 0.1 eV of the edge, that vertical distance falls to about 0.17 eV.", "HSE06 puts the conduction bottom at zone-boundary point k = (0.5, 0, −0.5), so the electrons' masses may differ from these.", "The gap of these bands, 1.00 eV, is well under HSE06's with spin–orbit coupling, 1.67, so their edges may be other states than the real ones, or have other shapes.", "The remaining notes are on the crystal's structure and ground state.", "In our tests on crystals of molecules, so narrow a gap in r²SCAN+rVV10 was typically 25 to 40% narrower than HSE06's, which may itself be too narrow."], "on_the_method": {"known_error": "We have no test on crystals of molecules or on bands as narrow as its electrons' and holes', whose masses depend strongly on the functional, and whose real carriers often hop as small polarons."}}, "run_times": {"this_property": ["r²SCAN+rVV10 single point with band energies, 6 runs (40 atoms, 30 k-points): from 9 s (bands at 74 k-points) to 26 s (bands at 320 k-points) on 16 vCPUs, summing to 1.7 min.", "BoltzTraP2, band interpolation and Boltzmann transport (40 atoms, 5 bands, 465 irreducible k-points): 7 s on 4 vCPUs (Intel Xeon).", "Together these used 28 vCPU-minutes."]}}